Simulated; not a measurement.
{"formula": "Sr2Pt2Au", "space_group": "Immm", "property": "optical response and colour of a metal", "method": {"name": "r²SCAN", "program": "dft", "known_error": "In our tests on 21 metals, its reflectance near 633 nm missed the measured one by 4 percentage points in the median, but by 19 to 28 in copper, TiN and AuAl₂, and in an earlier test by 38 in VN."}, "notes": ["The spectrum is that of independent particles, without local fields or spin–orbit coupling. The free electrons' damping isn't calculated, but taken as 0.1 eV. The transitions between bands are smeared by 0.1 eV, and their lifetimes, which would smooth peaks and dips, are left out.", "A reflectance is a flat surface's at normal incidence, and the colour is that of its mirror reflection in daylight. They and ε are means over polarisations. The film is free-standing and has that mean ε, and the sunlight is AM1.5G. The sphere is far smaller than the wavelength, and a value for a range is a mean over photon energy. The dip is the lowest clear local minimum from 390 to 750 nm, and its place is only rough.", "r²SCAN puts the filled d bands of Au too high, so any transitions from them begin too low, in a true metal by some tenths of an eV.", "The lowest plasmon is taken as the first energy at which ε₁ rises through zero with an ε₂ under 2, or under 5 if that zero is sharp. The strongest peak of energy loss can lie far higher."], "values": {"unscreened_plasma_energy_of_free_electrons_eV": 4.0, "least_unscreened_plasma_energy_over_polarisations_eV": 3.17, "polarisation_of_plasmon_and_onset": "along b", "lowest_plasmon_eV": 7.44, "interband_onset_eV": null, "reflectance_percent": {"450 nm": 38, "550 nm": 44, "633 nm": 46, "650 nm": 47}, "permittivity_at_633_nm": {"ε1": -2.1, "ε2": 12}, "dip_in_reflectance": {"wavelength_nm": 410, "reflectance_percent": 37}, "interband_ε2": {"0.5 eV": 17, "0.75 eV": 17, "1 eV": 25, "1.25 eV": 20, "1.5 eV": 16, "2 eV": 11, "3 eV": 7.7, "5 eV": 6.0}, "plasmonic_quality_−ε1/ε2_at_633_nm": 0.17, "colour_CIELAB": {"L*": 72, "a*": 1, "b*": 7, "C*": 7}, "sunlight_absorbed_by_an_opaque_piece_percent": 51, "daylight_through_a_10_nm_film_percent": 41, "width_of_hyperbolic_range_eV": 0.0, "absorption_of_a_small_sphere_in_water_um2_per_um3": {"400 to 700 nm": 18, "700 to 1350 nm": 8.1}, "mean_interband_ε2_from_800_to_2500_nm": 19}, "structure": {"cell": {"a": 4.663, "b": 5.693, "c": 8.964}, "sites": [["Sr", "4i", 0, 0, 0.3022], ["Pt", "4g", 0, 0.2646, 0], ["Au", "2b", 0, 0.5, 0.5]], "relaxed_in": "r²SCAN", "starting_structure": "a calculated one from the Alexandria database"}, "ground_state": {"method": "r²SCAN", "program": "dft", "energy_above_hull_meV_per_atom": 18, "magnetic_order": "none"}, "notes_on_the_results": {"notes": ["The free electrons' plasma energy is 4.00 eV (3.9 along a, 4.8 along b and 3.2 along c). The plasmon is given for light polarised along b, where the crystal conducts best. That polarisation's ε₁ first rises through zero at 0.85 eV, but with an ε₂ of 23 that is too damped to count as a plasmon. The lowest zero that is sharp, or has little loss, is the plasmon at 7.44 eV. By axis, the lowest plasmons are: none under 8 eV (a zero at 0.69 eV is too damped) along a, 7.44 eV (a zero at 0.85 eV is too damped) along b and none under 8 eV (a zero at 1.25 eV is too damped) along c.", "Up to 8 eV, the mean ε₂ of the transitions between bands has a local peak of 25 at 1.0 eV. For light polarised along b, the ε₂ of the transitions between bands is already over 1 at 0.3 eV, the lowest energy that is looked at, so no onset is given. A clear window, in which it stays under 1 just above the plasmon, is looked for only where the plasmon lies under 5 eV.", "At 633 nm, by axis, ε is −8.8 + 16i along a, −3.0 + 16i along b and 5.6 + 3.6i along c. Depending on the polarisation, it reflects 63% along a, 54% along b and 22% along c, a contrast of 42 points by the unrounded values.", "The absorption of a small sphere of it in water has no strong, clear peak between 0.5 and 5 eV, but rises to 91 μm² per μm³ by 5 eV. The sphere's plasmon needs ε₁ near −3.5 and a small ε₂.", "From 1.26 eV to 5.48 eV, ε₁ is negative for one polarisation and positive for another, and that is the widest of several such stretches. But to count as hyperbolic it has to be larger in size than ε₂ in both, and no such range is 0.05 eV wide. Within that stretch it comes nearest at 4.49 eV, where ε is −3.4 + 5.6i along a, −2.7 + 4.8i along b and 7.2 + 12i along c."]}, "run_times": {"this_property": ["r²SCAN single point with independent-particle optics (5 atoms, 576 k-points, 288-point k-mesh for the optics, 93 bands, k·p interpolation between the k-points): 51 s on 4 vCPUs (AMD EPYC)."]}}